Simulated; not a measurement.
{"formula": "NiTeSe4", "space_group": "C2/m", "property": "orbital make-up of the electronic states", "method": {"name": "r²SCAN+rVV10, with Löwdin's projections of the states", "program": "our DFT code", "known_error": "In our tests on 61 crystals, our DFT code and VASP agreed within 0.05 eV on a centre and 1 point on a share nine times in ten, but another choice of orbitals often changes a share by 10 to 60% of itself, and typically moves a centre by 0.1 eV, or by 0.3 for an early metal's d and 0.7 for a metal's p."}, "notes": ["Our DFT code projects the states on free atoms' orbitals, made orthogonal by Löwdin's method, and our own script averages over energy, so counts and shares are approximate.", "A shell's centre is the mean energy of the middle 80% of its filled states, over all its element's atoms, and its marks are the means around their 10% and 90% points. Its count includes its share of the bonds, so a formally empty shell has one too.", "Energies are from the Fermi level, and states are counted down to −12 eV, or −17 for Te 5s, Te 5p and Se 4p. A shell may have gaps between its marks, so its centre is a mean and needn't be a level. Weight in a distant band can pull a mark far out, and the centre too.", "Densities of states are of both spins, and are converged to about 5%, except beside narrow peaks and in dips. Those at the Fermi level are averaged over about 0.1 eV, so beside a steep edge they take in its tail.", "The rest of the states lies in shells that aren't named, such as most elements' outer s, or in no orbital, as between the atoms. Most metals' empty p shells aren't projected on, so their neighbours' counts and shares take in part of that weight.", "These states are calculated without spin–orbit coupling, which would split Se 4p and Te 5p.", "The remaining notes are on the crystal's structure and ground state.", "Without a U, r²SCAN+rVV10 can turn an insulating sulfide or selenide with moments into a metal, as r²SCAN did GaV₄S₈ in our tests, though most such metals had no gap in HSE06 either."], "caution": "The crystal's structure or ground state is in some doubt; see the notes after the results.", "structure": {"cell": {"a": 11.458, "b": 3.695, "c": 6.542, "beta": 100.43}, "sites": [["Ni", "2a", 0, 0, 0], ["Te", "2d", 0, 0.5, 0.5], ["Se", "4i", 0.1364, 0, 0.3302], ["Se", "4i", 0.3794, 0, 0.0895]], "relaxed_in": "r²SCAN+rVV10", "starting_structure": "a calculated one from the Open Quantum Materials Database"}, "values": {"filled_shells": {"Ni 3d": {"electrons_per_atom": 8.6, "centre_eV": -2.83, "lower_mark_eV": -4.2, "upper_mark_eV": -1.6}, "Te 5s": {"electrons_per_atom": 1.9, "centre_eV": -11.91, "lower_mark_eV": -15.5, "upper_mark_eV": -3.9}, "Te 5p": {"electrons_per_atom": 3.3, "centre_eV": null, "lower_mark_eV": null, "upper_mark_eV": -2.2}, "Se 4p": {"electrons_per_atom": 4.4, "centre_eV": -3.32, "lower_mark_eV": -6.1, "upper_mark_eV": -0.9}}, "states_at_the_fermi_level_per_eV_per_atom": 0.45, "mean_states_per_eV_per_atom_in_ranges_from_the_fermi_level": {"−1.5 to 0 eV": 0.48, "−0.3 to 0 eV": 0.45, "0 to 0.3 eV": 0.51, "0 to 1.5 eV": 0.52}, "shares_at_the_fermi_level_percent": {"Se 4p": 68, "Ni 3d": 20, "Te 5p": 4, "Te 5s": 4, "the rest": 4}, "states_at_the_fermi_level_per_eV_per_atom_of_its_element": {"Ni 3d": 0.54, "Te 5s": 0.1, "Te 5p": 0.11, "Se 4p": 0.46}}, "ground_state": {"method": "r²SCAN+rVV10", "program": "our DFT code", "energy_above_hull_meV_per_atom": 109, "magnetic_order": "ferromagnetic", "kind_of_order_is_decided_in_this_method": false}, "notes_on_the_results": {"notes": ["Part of Te 5p lies far down, among the s bands, which pull its lower mark down to −11.1 eV, and can pull its centre too, which comes out at −5.17 eV, so neither is given as a value.", "Within 1.5 eV of the Fermi level the density of states, per eV and atom and averaged over about 0.1 eV, is highest (0.86) at +0.60 eV. It stays above half of that from −0.38 to +0.93 eV. Within 1.5 eV of the Fermi level it is lowest (0.21) at +1.15 eV.", "The remaining notes are on the crystal's structure and ground state.", "The crystal's relaxation began in space group P-1 with 6 atoms in the primitive cell, and ended within 0.03 Å of the higher symmetry of space group C2/m.", "The magnetic order is undecided, since the lowest states are too close to rank with confidence. DFT often gives a metal weak moments that the real one lacks, so this one's may not be real."]}, "run_times": {"this_property": ["Our DFT code, r²SCAN+rVV10 single point with density of states (6 atoms, 420 k-points, 2,280-point k-mesh for the density of states, spin-polarised): 72 s on 16 vCPUs (AMD EPYC)."]}}